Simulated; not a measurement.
{"formula": "NbRu", "space_group": "P4/mmm", "property": "phonon spectrum", "method": {"name": "harmonic phonons by finite displacements in r²SCAN", "program": "Our DFT code for the forces and phonopy 4.13 for the interpolation, with our own scripts for the force constants and sums", "known_error": "In our tests of r²SCAN, 11 of 136 crystals with a measured structure had an imaginary mode, and in 7 crystals whose lowest mode was at 20i to 73i cm⁻¹, VASP's lay within 9 cm⁻¹ of it."}, "notes": ["The force constants are from frozen waves at 10 distinct wavevectors, on a superlattice that is at least 10 Å across.", "The electrons are smeared by 0.15 eV, which weakens any anomaly that comes from the Fermi surface.", "The zone's boundary is listed only where a wave doubles the cell.", "In a metal an imaginary mode can depend on the functional: in our test on a compound without moments, one of about 70i cm⁻¹ in r²SCAN was a real 75 in PBEsol.", "The k-points can move a metal's low modes far: in our tests a denser mesh raised one by half in one metal, and made a large imaginary one real in another.", "The dispersion's lines are in the reciprocal axes of the conventional cell, and run from Γ up to the wave that doubles the primitive cell. A point with * is interpolated, which is least sure for the lowest branches, and can make a real mode imaginary.", "A negative frequency is an imaginary one.", "Wavevectors q are in the reciprocal axes of the conventional cell.", "The remaining notes are on the crystal's structure and ground state.", "A real form can lie above another if it is made at high pressure or temperature. DFT can also misrank two forms, as r²SCAN puts rutile above anatase, and hcp Co above bcc."], "caution": "Some of these results are doubtful; see the notes after them.", "structure": {"cell": {"a": 3.051, "c": 3.39}, "sites": [["Nb", "1a", 0, 0, 0], ["Ru", "1d", 0.5, 0.5, 0.5]], "relaxed_in": "r²SCAN", "starting_structure": "a calculated one from the Materials Project"}, "values": {"has_imaginary_modes": true, "most_imaginary_frequency_cm-1": -158, "most_imaginary_at": "q = (1/4, 1/4, 1/2)", "highest_frequency_cm-1": 239, "optical_frequencies_at_gamma_cm-1": [132, 154, 154], "frequencies_at_zone_boundary_cm-1": {"R": [-156, 68, 114, 124, 198, 237], "Z": [-109, 27, 27, 117, 117, 215], "M": [99, 104, 170, 170, 236, 236], "X": [107, 116, 144, 147, 182, 238], "A": [109, 132, 172, 172, 211, 211]}, "dispersion_cm-1": {"(ζ, 0, 0)": {"ζ = 0": [0, 0, 0, 132, 154, 154], "ζ = 1/8*": [25, 46, 69, 137, 152, 153], "ζ = 1/4*": [58, 83, 139, 146, 152, 162], "ζ = 3/8*": [92, 107, 147, 150, 173, 211], "ζ = 1/2": [107, 116, 144, 147, 182, 238]}, "(ζ, ζ, 0)": {"ζ = 0": [0, 0, 0, 132, 154, 154], "ζ = 1/8*": [31, 60, 95, 133, 141, 168], "ζ = 1/4": [87, 91, 110, 139, 177, 200], "ζ = 3/8*": [95, 116, 147, 148, 222, 227], "ζ = 1/2": [99, 104, 170, 170, 236, 236]}, "(0, 0, ζ)": {"ζ = 0": [0, 0, 0, 132, 154, 154], "ζ = 1/8*": [16, 39, 39, 138, 145, 145], "ζ = 1/4*": [-61, 63, 63, 125, 125, 168], "ζ = 3/8*": [-97, 52, 52, 115, 115, 202], "ζ = 1/2": [-109, 27, 27, 117, 117, 215]}}, "density_of_states": {"bin_width_cm-1": 20, "percent_of_modes": [0, 1, 3, 5, 9, 11, 13, 12, 10, 12, 8, 5], "percent_imaginary": 10.3}, "mean_frequency_cm-1": null, "zero_point_energy_meV_per_atom": null, "vibrational_entropy_J_per_K_mol_atoms": null, "isochoric_heat_capacity_J_per_K_mol_atoms": null}, "ground_state": {"method": "r²SCAN", "program": "our DFT code", "energy_above_hull_meV_per_atom": 80, "magnetic_order": "none"}, "notes_on_the_results": {"notes": ["The imaginary modes weren't calculated again with more k-points, although too few can make one where the bands are steep.", "There are imaginary modes at 4 of the 10 wavevectors that were calculated. The lowest calculated mode is 158i cm⁻¹ at q = (1/4, 1/4, 1/2). It has 58% of its kinetic energy on Ru and 42% on Nb. Ru moves furthest. So the crystal, as calculated, would distort at 0 K, unless zero-point motion prevents it. Heat can make such a structure stable, which harmonic phonons can't show.", "The sums over the modes don't count as values, since they need every mode to be real. With every imaginary mode, which is 10.3% of all, taken as a real one of the same size, the sums over the zone give a mean frequency of 141 cm⁻¹, a zero-point energy of 26.2 meV per atom, and at 298 K an entropy of 37.2 and a heat capacity of 23.9 J/(K·mol of atoms).", "The remaining notes are on the crystal's structure and ground state.", "The crystal lies 80 meV per atom above another structure of this formula, one built by analogy with a form of Nb₅VRu₆, in space group Immm."]}, "run_times": {"this_property": ["Our DFT code, r²SCAN single point (2 atoms, 7,840 k-points): 17 s on 4 vCPUs (AMD EPYC).", "Our DFT code, r²SCAN single point, 16 runs: from 14 s (4 atoms, 3,920 k-points) to 1.8 min (8 atoms, 1,960 k-points) on 16 vCPUs (AMD EPYC), summing to 12 min.", "phonopy, phonon spectrum and thermal properties from given force constants (2 atoms): 2 s on 4 vCPUs (AMD EPYC).", "phonopy, phonon density of states from given force constants (2 atoms): 2 s on 4 vCPUs (AMD EPYC).", "phonopy, phonon dispersion from given force constants (2 atoms): 1 s on 4 vCPUs (AMD EPYC).", "Together these used 3.2 vCPU-hours."]}}